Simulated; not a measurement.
{"material": "amorphous SiO₂/largely crystalline HfO₂ with an oxide layer of 50% Hg and 50% Yb", "family": "dipole layers between amorphous silica and largely crystalline hafnia", "design": {"dopant": "Yb", "codopant": "Hg", "share": 50}, "added_cations_1e14_per_cm2": {"Hg": 3.63, "Yb": 3.63}, "method": "Learned potentials made this structure. NEP89 quenched the two films, and PET-MAD relaxed them, and then, with every mass set to 25 u, melted the middle of the stack at 5000 K, held it at 3200 K for 4.5 ps, cooled it to 1400 K in 9 ps and then to 100 K, and relaxed it. r²SCAN in VASP at 420 eV (PAW, Γ point, dipole correction) then relaxed it for up to 12 steps, towards 0.12 eV/Å. Atoms tagged 0 stayed where the potentials put them, and those tagged 2 moved as one body. A threshold shift is the vacuum step of a blank, which is the same stack with a layer of HfO₂, less this stack's. The learned potential is poor for open 4f shells, so it melted Lu in place of Yb, and only the DFT relaxation tells the two apart. There Yb is trivalent, with its 4f electrons held in the core, so their levels are left out of the gap. Our DFT code has no PAW file of Eu, Gd or Yb with 4f in the core, so VASP calculated these cells. The undoped ones are our DFT code's.", "check_against_measurements": "This method missed its check: for six elements, differences between mean shifts were 0.32 V off, where 0.25 was allowed and predicting no change gives 0.44. That supports a large change's direction, and not its size. The other quantities are unchecked. No measured shift was compared for Hg. No measured shift was compared for Yb.", "limits": "There is no silicon channel, gate metal or fixed charge, and the layer was put at the interface by hand. The potentials have no explicit long-range electrostatics. PET-MAD's energies favour large dipoles more than r²SCAN's do, so it probably exaggerates differences between layers. The slab's free faces can set its gap. The melt's height is fixed by an assumed volume for each oxide, which the added thickness mostly repeats.", "note": "This is one small glass. Its step scatters from glass to glass by 0.6 to 1.2 V, depending on the layer, so only the mean of many is a prediction. A state's shares are of its weight inside VASP's PAW spheres, and another division would give other shares.", "zero_of_the_shifts": "The blank only adds HfO₂ to HfO₂, which should shift nothing, yet its vacuum step lies 0.26 ± 0.05 V from that of the stack with no layer, for an unknown cause. So the zero of these shifts is unsure by about that much, and those from the blank were mostly more negative than the measured ones.", "left_out_of_the_mean_because": "the gap was under 0.2 eV", "r2SCAN": {"vacuum_step_hafnia_less_silica_eV": -1.576, "slab_gap_eV": 0.021, "highest_filled_state_shares": {"Si": 0.0, "O": 0.88, "Hf": 0.01, "Yb": 0.02, "Hg": 0.09}, "lowest_empty_state_shares": {"Si": 0.0, "O": 0.9, "Hf": 0.04, "Yb": 0.02, "Hg": 0.04}, "threshold_shift_V": 0.183, "largest_force_left_eV_per_angstrom": 0.201, "dopants": {"Hg": {"effective_coordination_number": 2.16, "oxygen_bond_angstrom": 2.172, "share_of_its_oxygens_on_Si": 0.62, "share_of_its_oxygens_on_Hf": 0.38}, "Yb": {"effective_coordination_number": 5.03, "oxygen_bond_angstrom": 2.199, "share_of_its_oxygens_on_Si": 0.53, "share_of_its_oxygens_on_Hf": 0.4}}, "Si_O_Si_bridges": 41, "oxygens_on_one_Si": 15, "O_O_bonds": 0}, "structure_from_the_learned_potentials": {"cell_angstrom": [10.5, 10.5, 29.0], "elements": "Si O O O O O O O O O Si Si O Si O O O O O Si O O Si Si Si O O Si O O O O O Si Si Si Si O O O Si O Si O O Si O Si O O O O O O O Si Si O O Si O Si Si O O Si O O O O O Si Hf Hf O Hf Hf O O O Hf O Hf O O O O O O O O O O O Hf Hf O O O O O O O O O O O Hf O O O Hf O Hf Hf O Hf O O Hf O Hf Hf O O Hf O O Hf O O Hf Hf O Hf O O O Hf O Hf O O Hf O Yb Hg O O Yb Hg Hg Yb Hg Yb O O O O O O O", "tags": "010010000000111110100001100110100011110101010110101010110010011000011110111212122212222222211122112221121221121212111212122211122111212111121221111111111111111111", "positions_angstrom": [[1.001, 0.464, 6.218], [9.985, 1.426, 9.93], [0.733, 9.462, 5.591], [10.414, 1.648, 5.877], [4.359, 8.247, 12.062], [9.079, 9.995, 8.555], [3.467, 5.588, 7.43], [7.79, 6.24, 5.23], [2.524, 7.428, 5.605], [0.857, 7.606, 7.543], [3.625, 1.691, 6.682], [9.263, 5.832, 5.813], [6.498, 1.386, 12.436], [3.576, 9.115, 13.248], [5.76, 3.829, 11.683], [2.295, 7.604, 17.658], [0.771, 6.161, 16.094], [1.061, 4.887, 7.78], [0.765, 9.673, 10.158], [0.24, 6.236, 8.173], [2.949, 3.075, 7.168], [9.174, 3.035, 7.91], [0.988, 7.881, 5.94], [9.554, 2.818, 14.156], [2.099, 3.983, 10.999], [4.939, 6.402, 5.282], [7.831, 2.153, 5.852], [10.386, 2.113, 11.338], [0.43, 6.384, 9.778], [4.55, 7.909, 7.362], [5.007, 1.716, 10.226], [6.599, 3.22, 7.91], [0.977, 0.293, 7.824], [2.572, 4.368, 8.043], [6.228, 2.322, 11.176], [10.466, 0.108, 9.103], [1.598, 6.851, 10.823], [7.453, 9.13, 10.418], [10.41, 6.859, 5.22], [4.219, 0.066, 13.634], [3.802, 6.824, 6.397], [7.54, 2.475, 10.195], [9.294, 2.764, 6.286], [8.139, 4.869, 9.46], [5.089, 1.95, 6.014], [4.303, 8.169, 10.414], [2.856, 4.079, 9.58], [7.906, 3.385, 8.887], [0.578, 3.522, 10.872], [3.947, 0.714, 7.915], [5.855, 1.862, 15.807], [9.305, 6.053, 7.437], [0.94, 1.065, 11.964], [6.349, 5.993, 7.392], [2.202, 5.512, 11.631], [2.102, 6.062, 17.016], [7.565, 9.588, 8.886], [6.233, 4.165, 5.455], [0.951, 7.841, 11.875], [6.339, 5.727, 5.785], [6.504, 0.295, 8.66], [4.971, 0.501, 9.163], [0.782, 9.548, 11.798], [2.498, 0.951, 5.77], [7.126, 8.416, 7.867], [6.422, 2.822, 6.323], [9.533, 4.225, 5.56], [2.878, 7.476, 10.047], [5.458, 7.237, 9.691], [2.915, 3.062, 12.013], [4.386, 9.672, 9.88], [5.906, 7.376, 8.097], [3.529, 0.691, 18.575], [8.815, 3.861, 19.256], [0.55, 6.891, 19.926], [8.858, 7.046, 23.351], [5.692, 7.881, 19.726], [1.854, 8.3, 21.767], [7.224, 6.829, 20.06], [1.857, 0.325, 21.961], [3.607, 9.712, 22.25], [5.356, 8.3, 21.769], [9.486, 5.415, 16.395], [0.11, 5.896, 23.774], [3.607, 3.089, 23.722], [8.857, 5.573, 21.965], [0.107, 8.336, 23.723], [5.355, 3.049, 21.765], [7.103, 3.088, 23.721], [7.106, 8.338, 23.726], [3.608, 0.649, 23.775], [2.154, 9.766, 12.729], [3.677, 4.148, 20.188], [9.053, 3.565, 17.175], [3.607, 4.461, 22.25], [0.107, 9.71, 22.253], [0.452, 1.94, 14.544], [5.257, 1.251, 19.404], [0.108, 3.087, 23.72], [7.106, 0.648, 23.78], [1.857, 3.05, 21.765], [7.043, 9.592, 20.116], [8.12, 6.786, 15.844], [3.608, 5.898, 23.778], [5.726, 8.95, 15.354], [8.856, 8.3, 21.769], [5.359, 0.324, 21.961], [2.264, 7.851, 19.698], [7.752, 0.109, 17.192], [5.356, 5.575, 21.962], [3.419, 9.602, 19.972], [7.106, 9.711, 22.255], [9.521, 4.365, 14.59], [1.858, 7.045, 23.349], [8.564, 10.379, 19.145], [8.712, 8.516, 18.122], [9.175, 7.41, 19.733], [8.856, 0.324, 21.966], [10.174, 9.55, 20.037], [5.358, 1.796, 23.349], [7.068, 4.155, 20.175], [8.857, 1.796, 23.35], [5.356, 7.046, 23.351], [7.105, 5.899, 23.775], [9.361, 2.584, 12.526], [7.542, 2.127, 16.87], [3.743, 2.811, 18.014], [0.108, 0.648, 23.776], [1.858, 1.797, 23.348], [9.098, 5.748, 18.422], [6.344, 3.572, 17.731], [1.976, 3.435, 19.409], [7.105, 4.462, 22.25], [3.543, 10.002, 17.006], [0.108, 4.461, 22.25], [5.65, 4.959, 14.612], [0.11, 4.008, 20.102], [8.382, 1.872, 18.942], [7.415, 8.626, 16.448], [1.86, 5.575, 21.959], [4.09, 8.222, 16.347], [3.603, 8.339, 23.72], [8.856, 3.05, 21.767], [5.345, 3.179, 19.494], [8.329, 2.04, 14.933], [4.678, 3.752, 16.205], [9.81, 0.066, 14.551], [3.569, 3.105, 14.501], [3.313, 8.149, 14.492], [4.31, 4.448, 13.084], [8.313, 8.07, 12.077], [7.22, 6.195, 13.84], [2.49, 1.542, 13.482], [7.488, 5.549, 11.268], [6.275, 0.46, 14.274], [8.042, 9.497, 14.698], [5.743, 8.055, 17.705], [9.808, 9.644, 12.481], [3.593, 5.943, 16.354], [1.784, 4.83, 18.004], [1.794, 1.509, 19.09], [3.935, 6.897, 19.84]]}, "structure_after_r2SCAN": {"cell_angstrom": [10.5, 10.5, 29.0], "elements": "Si O O O O O O O O O Si Si O Si O O O O O Si O O Si Si Si O O Si O O O O O Si Si Si Si O O O Si O Si O O Si O Si O O O O O O O Si Si O O Si O Si Si O O Si O O O O O Si Hf Hf O Hf Hf O O O Hf O Hf O O O O O O O O O O O Hf Hf O O O O O O O O O O O Hf O O O Hf O Hf Hf O Hf O O Hf O Hf Hf O O Hf O O Hf O O Hf Hf O Hf O O O Hf O Hf O O Hf O Yb Hg O O Yb Hg Hg Yb Hg Yb O O O O O O O", "tags": "010010000000111110100001100110100011110101010110101010110010011000011110111212122212222222211122112221121221121212111212122211122111212111121221111111111111111111", "positions_angstrom": [[1.001, 0.464, 6.218], [10.004, 1.404, 9.928], [0.733, 9.462, 5.591], [10.414, 1.648, 5.877], [4.401, 8.195, 12.059], [9.079, 9.995, 8.555], [3.467, 5.588, 7.43], [7.79, 6.24, 5.23], [2.524, 7.428, 5.605], [0.857, 7.606, 7.543], [3.625, 1.691, 6.682], [9.263, 5.832, 5.813], [6.566, 1.302, 12.405], [3.63, 9.073, 13.238], [5.785, 3.767, 11.748], [2.362, 7.558, 17.645], [0.797, 6.057, 16.145], [1.061, 4.887, 7.78], [0.779, 9.644, 10.135], [0.24, 6.236, 8.173], [2.949, 3.075, 7.168], [9.174, 3.035, 7.91], [0.988, 7.881, 5.94], [9.633, 2.68, 14.181], [2.09, 3.979, 10.998], [4.939, 6.402, 5.282], [7.831, 2.153, 5.852], [10.417, 2.064, 11.337], [0.418, 6.39, 9.781], [4.55, 7.909, 7.362], [5.023, 1.696, 10.246], [6.599, 3.22, 7.91], [0.977, 0.293, 7.824], [2.572, 4.368, 8.043], [6.252, 2.29, 11.184], [10.477, 0.088, 9.092], [1.58, 6.855, 10.827], [7.475, 9.139, 10.441], [10.41, 6.859, 5.22], [4.311, 0.013, 13.61], [3.802, 6.824, 6.397], [7.559, 2.48, 10.204], [9.294, 2.764, 6.286], [8.161, 4.869, 9.463], [5.089, 1.95, 6.014], [4.304, 8.152, 10.41], [2.847, 4.073, 9.583], [7.906, 3.385, 8.887], [0.571, 3.5, 10.909], [3.947, 0.714, 7.915], [5.923, 1.842, 15.74], [9.305, 6.053, 7.437], [1.014, 1.018, 11.918], [6.349, 5.993, 7.392], [2.18, 5.509, 11.626], [2.164, 6.021, 17.018], [7.565, 9.588, 8.886], [6.233, 4.165, 5.455], [0.937, 7.852, 11.883], [6.339, 5.727, 5.785], [6.504, 0.295, 8.66], [4.963, 0.495, 9.161], [0.834, 9.574, 11.778], [2.498, 0.951, 5.77], [7.126, 8.416, 7.867], [6.422, 2.822, 6.323], [9.533, 4.225, 5.56], [2.87, 7.477, 10.06], [5.471, 7.232, 9.694], [2.926, 3.061, 12.002], [4.401, 9.661, 9.891], [5.906, 7.376, 8.097], [3.573, 0.634, 18.541], [8.882, 3.781, 19.269], [0.6, 6.855, 19.883], [8.923, 7.017, 23.326], [5.744, 7.864, 19.715], [1.919, 8.271, 21.742], [7.259, 6.8, 20.032], [1.922, 0.296, 21.936], [3.672, 9.683, 22.225], [5.422, 8.271, 21.744], [9.498, 5.335, 16.391], [0.175, 5.867, 23.749], [3.672, 3.06, 23.697], [8.922, 5.544, 21.94], [0.172, 8.307, 23.698], [5.42, 3.021, 21.74], [7.168, 3.059, 23.696], [7.171, 8.31, 23.701], [3.673, 0.62, 23.75], [2.222, 9.736, 12.699], [3.745, 4.097, 20.171], [9.034, 3.516, 17.187], [3.672, 4.432, 22.225], [0.172, 9.682, 22.228], [0.548, 1.807, 14.527], [5.29, 1.194, 19.374], [0.173, 3.059, 23.694], [7.171, 0.62, 23.755], [1.922, 3.022, 21.74], [7.113, 9.554, 20.092], [8.134, 6.704, 15.866], [3.673, 5.869, 23.752], [5.787, 8.882, 15.325], [8.921, 8.271, 21.744], [5.424, 0.296, 21.936], [2.322, 7.829, 19.687], [7.741, 0.041, 17.186], [5.421, 5.546, 21.937], [3.476, 9.57, 19.94], [7.172, 9.682, 22.23], [9.604, 4.224, 14.639], [1.924, 7.016, 23.324], [8.63, 10.322, 19.114], [8.772, 8.467, 18.101], [9.206, 7.367, 19.723], [8.921, 0.295, 21.941], [10.23, 9.492, 20.009], [5.423, 1.767, 23.324], [7.131, 4.085, 20.15], [8.922, 1.768, 23.325], [5.421, 7.017, 23.326], [7.17, 5.87, 23.75], [9.407, 2.469, 12.559], [7.578, 2.053, 16.865], [3.792, 2.717, 17.995], [0.173, 0.62, 23.751], [1.923, 1.769, 23.323], [9.169, 5.678, 18.432], [6.345, 3.472, 17.727], [2.028, 3.382, 19.45], [7.17, 4.433, 22.225], [3.58, 9.949, 16.982], [0.173, 4.433, 22.224], [5.646, 4.936, 14.606], [0.179, 3.967, 20.088], [8.458, 1.804, 18.911], [7.451, 8.558, 16.463], [1.925, 5.547, 21.934], [4.152, 8.182, 16.335], [3.668, 8.31, 23.695], [8.921, 3.021, 21.742], [5.408, 3.125, 19.525], [8.433, 1.876, 14.973], [4.726, 3.693, 16.17], [9.944, -0.09, 14.631], [3.591, 3.075, 14.487], [3.346, 8.13, 14.497], [4.282, 4.461, 13.068], [8.412, 8.093, 12.165], [7.215, 6.201, 13.845], [2.578, 1.495, 13.431], [7.521, 5.571, 11.266], [6.362, 0.386, 14.264], [8.139, 9.373, 14.707], [5.777, 8.024, 17.688], [9.85, 9.698, 12.464], [3.629, 5.894, 16.303], [1.934, 4.798, 18.05], [1.84, 1.468, 19.061], [3.979, 6.887, 19.829]]}, "run_times": ["melt and quench of 2 cells with the learned potential PET-MAD, 64 runs (162 atoms): 2,066 to 5,110 s each on 4 vCPUs (AMD EPYC, Intel Xeon).", "r²SCAN relaxation in VASP, 114 runs (162 atoms): 1,235 to 19,064 s each on 16 vCPUs (AMD EPYC, Intel Xeon).", "HSE06 single point in VASP, 3 runs (162 atoms): 1,603 to 1,974 s each on 16 vCPUs (AMD EPYC)."]}